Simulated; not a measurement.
{"material": "amorphous Zn₆₆Ga₃₄ oxide", "nominal_atomic_percent": {"Ga": 15.67, "O": 53.92, "Zn": 30.41}, "how_its_cells_were_made": "The learned potential PET-MAD-S 1.6 cooled 6 melts of about 102 atoms (starting temperature 2700 to 3400 K) at 66 to 210 K/ps, with its pressure corrected to DFT's, to 45% of their starting temperature, and then to 300 K in a few ps. VASP, in r²SCAN+rVV10 without spin, then relaxed each glass's atoms and volume at 0 K. Springs kept the hot anions from pairing. So fast a quench leaves more disorder than a real glass has, and the composition may really crystallise or unmix.", "cell": "Number 1 of 6. One cell's values scatter about the glass's.", "atoms_in_the_cell": {"Ga": 16, "O": 55, "Zn": 31}, "structure": {"method": "A learned potential's quench, last relaxed in r²SCAN+rVV10 by our DFT code.", "cubic_cell_side_angstrom": 10.778, "positions_angstrom": {"Ga": [[2.6, 4.39, 5.32], [4.82, 6.87, 4.8], [4.46, 9.05, 9.8], [0.62, 2.89, 3.29], [10.11, 8.27, 8.13], [6.31, 1.33, 5.17], [9.76, 7.88, 3.6], [5.88, 6.04, 8.99], [7.15, 9.55, 0.92], [3.28, 7.16, 7.47], [0.76, 5.22, 8.02], [0.12, 1.45, 0.99], [9.04, 4.57, 2.25], [6.25, 3.86, 2.94], [1.12, 9.97, 3.07], [5.6, 4.19, 6.16]], "O": [[7.45, 5.45, 2.68], [4.93, 3.82, 1.68], [4.46, 7.35, 8.97], [2.17, 8.5, 2.68], [3.82, 0.18, 2.48], [2.4, 5.18, 3.66], [9.31, 2.03, 0.13], [9.98, 1.6, 5.9], [2.16, 1.3, 7.51], [9.61, 5.0, 0.52], [6.29, 5.4, 7.31], [0.66, 3.92, 9.34], [4.88, 4.9, 9.93], [8.04, 7.66, 4.23], [7.92, 3.06, 2.53], [5.73, 5.14, 4.55], [5.63, 8.16, 5.86], [4.68, 0.63, 5.79], [8.67, 3.88, 8.2], [7.64, 0.04, 5.12], [7.48, 6.91, 9.17], [10.37, 6.83, 2.24], [0.4, 0.65, 9.85], [10.31, 1.45, 2.83], [6.02, 1.54, 0.3], [2.27, 5.76, 0.97], [5.41, 2.26, 8.53], [8.04, 1.02, 8.14], [7.8, 10.11, 10.1], [10.18, 6.47, 7.83], [1.15, 2.97, 1.48], [2.91, 8.89, 6.97], [3.5, 6.23, 5.92], [2.78, 9.76, 9.96], [0.32, 9.61, 7.33], [1.77, 10.57, 4.72], [0.32, 7.44, 4.88], [1.04, 4.53, 6.33], [8.87, 5.09, 5.82], [4.96, 7.47, 3.09], [6.93, 2.86, 6.02], [10.33, 4.35, 3.57], [5.51, 9.82, 8.48], [5.27, 9.14, 0.67], [8.53, 8.95, 7.25], [7.35, 0.08, 2.21], [2.15, 6.25, 8.57], [1.22, 10.72, 1.38], [3.13, 2.07, 10.34], [10.36, 8.33, 9.98], [2.01, 2.56, 4.49], [7.96, 8.0, 1.3], [5.57, 2.18, 3.71], [3.93, 3.51, 6.23], [10.11, 9.64, 3.39]], "Zn": [[5.51, 1.02, 2.12], [3.98, 1.88, 7.35], [1.51, 6.7, 2.73], [9.09, 3.22, 6.21], [4.0, 8.95, 2.28], [1.07, 1.35, 5.87], [7.27, 8.79, 8.73], [9.48, 7.11, 0.47], [3.01, 0.64, 0.73], [7.15, 2.78, 8.05], [7.74, 1.79, 1.14], [7.4, 8.86, 5.58], [8.33, 5.77, 7.67], [4.7, 9.67, 6.63], [3.25, 5.86, 10.14], [10.64, 5.59, 5.15], [3.37, 4.6, 2.15], [0.88, 9.54, 10.62], [7.65, 5.79, 4.64], [4.83, 3.03, 10.45], [9.45, 3.68, 9.86], [0.82, 4.61, 0.48], [6.74, 7.24, 2.49], [6.34, 0.66, 9.32], [1.28, 8.89, 5.72], [8.86, 0.37, 3.55], [1.61, 2.18, 9.2], [3.39, 1.03, 4.25], [9.29, 0.56, 9.5], [1.95, 10.26, 8.2], [9.03, 0.12, 6.72]]}}, "density": {"method": "The volume that VASP's r²SCAN+rVV10 gave after the learned potential's quench.", "known_error": "It was 4% from the measured density (root mean square) in 45 oxide glasses and dense films.", "g_per_cm3": 5.34}, "thermal_conductivity": {"method": "Calculated by the harmonic theory of Allen and Feldman, in r²SCAN+rVV10 without spin, by our plane-wave PAW DFT code. That relaxed the cell's atoms again at its volume, to 0.003 eV/Å, and found its force constants by perturbation theory, at 500 eV and Γ. They were interpolated to 4×4×4 wavevectors, with the long-ranged forces of the Born charges. A mode's diffusivity sums its couplings to the others by the heat flux, and we gave that sum's delta function a Gaussian's standard deviation of 0.94 meV, which is four spacings of the lower half of the modes. The modes have Bose–Einstein statistics, and the structure is frozen at every temperature. Anharmonicity, the long free paths of sound waves, any electrons' heat and a film's interfaces are left out.", "known_error": "It usually reads low, and it failed its check on films. For about 55 bulk oxide glasses at room temperature, it gave a median 0.8 of the measured value, and 0.65 to 1.1 for eight in ten. About a quarter of those were measured as diffusivities, which we multiplied by our own heat capacities. For 19 oxide and nitride films the median was 0.8 too, but that range was 0.5 to 1.6, and it predicted the changes between one laboratory's films no better than assuming none. In–Zn and In–Ga–Zn oxides read 0.45 to 0.75, and no oxide of Hf or Zr could be checked. Other temperatures are nearly unchecked, and the cold values can be much lower still, as Si₃N₄'s was at 100 K.", "at_300_k_w_per_m_k": 0.791, "along_x_y_and_z_at_300_k_w_per_m_k": [0.828, 0.768, 0.776], "by_temperature_w_per_m_k": {"100 K": 0.489, "150 K": 0.617, "200 K": 0.699, "250 K": 0.753, "300 K": 0.791, "400 K": 0.836, "500 K": 0.861, "600 K": 0.875}}, "dielectric_response": {"method": "Perturbation theory in r²SCAN+rVV10 by our DFT code, on a shifted 2×2×2 mesh, with the ions' part from the harmonic modes at Γ. One soft mode can dominate that part in a cell.", "known_error": "These weren't themselves checked against measurements. In 356 oxide cells both constants were a median 2% above those of a method in VASP, whose static constant erred by about 25% against measured oxides. That one was 1.6 to 1.8 times too high for five of nine films with much La or Zr, and only 0.4 to 0.6 of the four highest measured constants, those of Nb₂O₅, SrTa₂O₆, LaLuO₃ and a bismuth borate.", "electronic_dielectric_constant": 3.89, "static_dielectric_constant": 11.8, "mean_born_charges_e": {"Ga": 2.84, "O": -2.0, "Zn": 2.08}}, "notes_on_the_results": {"remarks": ["2 of the 6 melts showed Bragg peaks at first, and ended amorphous only when cooled again, faster."]}, "run_times": ["r²SCAN+rVV10 relaxation, perturbation theory with a field and Allen–Feldman sums in our DFT code (102 atoms): 594 s on 16 vCPUs (AMD EPYC)."]}